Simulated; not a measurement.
{"formula": "Ni5P6TeO24", "space_group": "R3", "property": "band gap and magnetic moments under pressure", "method": {"name": "r²SCAN+U (U = 2.4 eV on Ni), from cells of slightly less and more volume with the shape and atoms relaxed, at 0 K", "program": "dft", "known_error": "In our tests of r²SCAN on nine mostly stiff crystals without moments, the gap's dE/d ln V was on average 1.0 eV from the measured one and its dE/dP 7 meV per GPa, though a soft crystal's error per GPa can be many times that, and those tests say nothing of a magnet's slopes."}, "notes": ["The slopes leave out spin–orbit coupling, which can change them.", "The remaining notes are on the crystal's structure and ground state.", "In our tests on oxides of divalent Mn or Ni, the gap in r²SCAN with a U was mostly too narrow, by up to 1.8 eV.", "r²SCAN+U can choose the wrong magnetic order, or give one to a crystal that really has none."], "caution": "The crystal's structure or ground state is in some doubt; see the notes after the results.", "structure": {"cell": {"a": 8.508, "c": 20.434}, "sites": [["Ni", "3a", 0, 0, 0], ["Ni", "3a", 0, 0, 0.1351], ["Ni", "3a", 0, 0, 0.3556], ["Ni", "3a", 0, 0, 0.496], ["Ni", "3a", 0, 0, 0.6374], ["P", "9b", 0.008, 0.7122, 0.2437], ["P", "9b", 0.0395, 0.3688, 0.4093], ["Te", "3a", 0, 0, 0.8526], ["O", "9b", 0.0086, 0.8006, 0.1804], ["O", "9b", -0.0076, 0.7973, 0.3051], ["O", "9b", -0.0024, 0.8273, 0.5711], ["O", "9b", 0.0166, 0.8404, 0.917], ["O", "9b", 0.1336, 0.4763, 0.4758], ["O", "9b", 0.1537, 0.4929, 0.0915], ["O", "9b", 0.169, 0.4569, 0.3537], ["O", "9b", 0.1756, 0.47, 0.7329]], "relaxed_in": "r²SCAN+U (U = 2.4 eV on Ni)", "starting_structure": "a calculated one from the Alexandria database"}, "values": {"gap_slope_with_pressure_meV_per_GPa": 9.0, "gap_slope_with_log_volume_eV": -1.05, "least_direct_gap_slope_with_log_volume_eV": -1.05, "log_moment_slope_with_log_volume": 0.58, "hydrostatic_bulk_modulus_GPa": 116}, "ground_state": {"method": "r²SCAN+U", "program": "dft", "energy_above_hull_meV_per_atom": 111, "band_gap_eV": 0.15, "band_gap_with_spin_orbit_eV": 0.14, "magnetic_order": "antiferromagnetic"}, "notes_on_the_results": {"notes": ["With 1% less and more volume (steps of 0.01 in ln V), and the shape and atoms relaxed, in the same magnetic order, the pressure changes by +1.18 and −1.14 GPa, which is a bulk modulus of 116 GPa. Each 1% of volume changes a by 0.32% and c by 0.35%.", "The r²SCAN+U gap changes by +11 meV when squeezed and by −10 meV when stretched, so dE/d ln V is −1.05 eV and dE/dP is 9.0 meV per GPa.", "The gap stays direct, so the least direct gap has nearly the same slope.", "The integral of the spin density's size, which is 0.29 μB per atom, changes by −0.54% when squeezed and by +0.61% when stretched, so d ln m/d ln V is 0.58.", "The remaining notes are on the crystal's structure and ground state.", "The ground state's band edges weren't searched for again with spin–orbit coupling, so its gap with that may be too wide."]}, "run_times": {"this_property": ["r²SCAN+U relaxation in a fixed cell, 5 runs (72 atoms, 49 k-points, spin-polarised): from 65 s (2 steps) to 2.8 min (8 steps) on 16 vCPUs (AMD EPYC), summing to 9.8 min.", "r²SCAN+U single point with band energies, 3 runs (72 atoms, 49 k-points, bands at 53 k-points, spin-polarised): 2.2 to 2.4 min each on 16 vCPUs (AMD EPYC), summing to 6.9 min.", "Together these used 4.4 vCPU-hours."]}}